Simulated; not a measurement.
{"formula": "Sc6ZnSb2", "space_group": "P-62m", "property": "a calculation that gave no result", "of": {"calculation": "magnetocrystalline anisotropy", "settings": {"functional": "r2SCAN", "self-consistent": false}}, "method": {"name": "magnetocrystalline anisotropy, for the crystal as relaxed in r²SCAN", "program": "dft"}, "notes": ["The remaining notes are on the crystal's structure and ground state.", "r²SCAN can give a metal moments that are too large, or that the real one lacks, and can choose the wrong order."], "structure": {"cell": {"a": 7.624, "c": 4.086}, "sites": [["Sc", "3f", 0.4059, 0, 0], ["Sc", "3g", 0.7598, 0, 0.5], ["Zn", "1a", 0, 0, 0], ["Sb", "2d", "1/3", "2/3", 0.5]], "relaxed_in": "r²SCAN", "starting_structure": "a calculated one from the Alexandria database"}, "ground_state": {"method": "r²SCAN", "program": "dft", "energy_above_hull_meV_per_atom": 22, "magnetic_order": "ferromagnetic"}, "notes_on_the_results": {"notes": ["The anisotropy is not settled, since the spins' response to spin–orbit coupling could not be solved."]}, "run_times": {"this_calculation": ["r²SCAN single point with force-theorem magnetic anisotropy, stopped by an error (9 atoms, 225 k-points, spin-polarised): 50 s on 16 vCPUs (AMD EPYC)."]}}